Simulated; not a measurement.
{"formula": "MoO3", "space_group": "P2_1/m", "property": "phonon spectrum", "method": {"name": "harmonic phonons by finite displacements in r²SCAN+rVV10", "program": "The DFT code for the forces and phonopy 4.13 for the dynamical matrices, with our own scripts for the force constants, their interpolation and the sums", "known_error": "In our tests of r²SCAN on insulators without moments, the highest optical frequency at Γ, without any longitudinal shift, was typically 1.3% from the measured one (91 crystals) and the entropy at 298 K 1.2% (62), with nine in ten within about 6 and 4%, but one soft polar mode was 30% too low. Those tests had phonopy's usual interpolation, and not this one, which hasn't been tested against measurement. It's least sure for the softest sound waves, which it can make too stiff or too soft, and so for the displacements, above all in layers, chains or molecules."}, "notes": ["The force constants are from frozen waves at 10 distinct wavevectors, on a superlattice that is at least 10 Å across. One further wave was calculated apart, and the interpolation doesn't use it.", "The LO–TO splitting is from Born charges and ε∞ found by perturbation theory with r²SCAN.", "The optical frequencies at Γ are without the shift of the longitudinal modes.", "The sums over the modes are given whether or not the crystal survives to each temperature, and leave out anharmonicity and thermal expansion.", "An instability between the calculated wavevectors could be missed, as could a weak one to a uniform strain.", "The Debye temperature is that of a Debye spectrum with the same mean frequency, and can lie far from the usual one, which rests on the sound waves.", "Wavevectors q are in the reciprocal axes of the conventional cell.", "The remaining notes are on the crystal's structure and ground state.", "The gap in r²SCAN+rVV10 is typically 20 to 30% too narrow, by our tests."], "caution": "Some of these results are doubtful; see the notes after them.", "values": {"has_imaginary_modes": false, "highest_frequency_cm-1": 1061, "optical_frequencies_at_gamma_cm-1": [99, 126, 154, 194, 234, 252, 253, 258, 296, 331, 338, 357, 375, 425, 466, 534, 644, 780, 785, 1003, 1048], "highest_longitudinal_frequency_at_gamma_cm-1": 1061, "frequencies_at_zone_boundary_cm-1": {"q = (0, 0, 1/2)": [50, 55, 60, 77, 107, 140, 206, 221, 229, 270, 273, 291, 334, 354, 356, 367, 468, 485, 535, 644, 788, 788, 1050, 1058], "q = (1/2, 0, 0)": [86, 101, 122, 141, 147, 153, 239, 243, 246, 265, 304, 315, 328, 337, 396, 406, 462, 477, 506, 627, 952, 969, 1024, 1044], "q = (1/2, 0, 1/2)": [86, 95, 122, 137, 147, 164, 239, 242, 248, 270, 306, 317, 327, 337, 404, 410, 458, 463, 506, 627, 951, 968, 1023, 1046], "q = (1/2, 1/2, 1/2)": [88, 88, 117, 117, 144, 144, 204, 204, 250, 250, 357, 357, 390, 390, 396, 396, 444, 444, 693, 693, 957, 957, 1028, 1028], "q = (1/2, 1/2, 0)": [94, 94, 121, 121, 148, 148, 199, 199, 250, 250, 348, 348, 390, 390, 400, 400, 445, 445, 694, 694, 957, 957, 1028, 1028], "q = (0, 1/2, 1/2)": [113, 113, 134, 134, 169, 169, 264, 264, 266, 266, 327, 327, 362, 362, 387, 387, 431, 431, 775, 775, 804, 804, 1022, 1022], "q = (0, 1/2, 0)": [117, 117, 134, 134, 171, 171, 259, 259, 269, 269, 329, 329, 361, 361, 386, 386, 432, 432, 775, 775, 806, 806, 1020, 1020]}, "dispersion_cm-1": {"(ζ, 0, 0)": {"ζ = 0": [0, 0, 0, 99, 126, 154, 194, 234, 252, 253, 258, 296, 338, 344, 366, 375, 461, 466, 534, 644, 785, 953, 1016, 1048], "ζ = 1/8*": [29, 40, 67, 126, 129, 152, 202, 226, 249, 256, 260, 297, 331, 341, 368, 382, 458, 469, 532, 643, 820, 958, 1018, 1047], "ζ = 1/4*": [59, 68, 132, 134, 137, 167, 218, 219, 234, 262, 276, 306, 319, 337, 380, 392, 459, 472, 523, 639, 886, 967, 1020, 1046], "ζ = 3/8*": [82, 86, 127, 135, 155, 167, 224, 232, 254, 257, 302, 308, 321, 336, 392, 402, 461, 475, 512, 631, 935, 970, 1022, 1045], "ζ = 1/2": [86, 101, 122, 141, 147, 153, 239, 243, 246, 265, 304, 315, 328, 337, 396, 406, 462, 477, 506, 627, 952, 969, 1024, 1044]}, "(0, ζ, 0)": {"ζ = 0": [0, 0, 0, 99, 126, 154, 197, 234, 252, 258, 296, 331, 338, 351, 357, 375, 425, 466, 644, 780, 785, 850, 1003, 1048], "ζ = 1/8*": [38, 44, 82, 106, 153, 159, 204, 236, 258, 260, 286, 337, 340, 357, 359, 375, 405, 462, 680, 783, 789, 850, 1004, 1045], "ζ = 1/4*": [79, 86, 112, 129, 159, 184, 227, 243, 260, 261, 302, 335, 352, 365, 371, 382, 383, 452, 739, 785, 793, 844, 1006, 1039], "ζ = 3/8*": [107, 116, 122, 136, 170, 173, 251, 253, 262, 268, 321, 332, 360, 363, 374, 395, 405, 442, 772, 785, 787, 826, 1011, 1029], "ζ = 1/2": [117, 117, 134, 134, 171, 171, 259, 259, 269, 269, 329, 329, 361, 361, 386, 386, 432, 432, 775, 775, 806, 806, 1020, 1020]}, "(0, 0, ζ)": {"ζ = 0": [0, 0, 0, 99, 126, 154, 194, 235, 252, 253, 258, 296, 335, 338, 362, 375, 466, 486, 534, 644, 785, 790, 1048, 1061], "ζ = 1/8*": [17, 18, 18, 97, 124, 153, 195, 232, 246, 259, 260, 295, 335, 340, 362, 374, 466, 486, 534, 644, 786, 790, 1048, 1060], "ζ = 1/4*": [33, 35, 36, 92, 118, 148, 199, 227, 239, 265, 266, 294, 334, 344, 361, 371, 467, 486, 535, 644, 786, 789, 1049, 1060], "ζ = 3/8*": [45, 49, 51, 84, 111, 143, 203, 223, 232, 269, 271, 292, 334, 350, 359, 368, 467, 485, 535, 644, 787, 788, 1050, 1059], "ζ = 1/2": [50, 55, 60, 77, 107, 140, 206, 221, 229, 270, 273, 291, 334, 354, 356, 367, 468, 485, 535, 644, 788, 788, 1050, 1058]}}, "density_of_states": {"bin_width_cm-1": 100, "percent_of_modes": [5, 22, 18, 21, 10, 1, 4, 4, 3, 5, 8]}, "mean_frequency_cm-1": 414, "mean_frequency_by_element_cm-1": {"Mo": 279, "O": 459}, "debye_temperature_of_the_mean_frequency_K": 794, "widest_gap_cm-1": 16, "branch_groups": [{"branches": 22, "range_cm-1": [0, 987], "kinetic_energy_percent": {"O": 74, "Mo": 26}}, {"branches": 2, "range_cm-1": [1003, 1061], "kinetic_energy_percent": {"O": 88, "Mo": 12}}], "zero_point_energy_meV_per_atom": 77.0, "vibrational_free_energy_meV_per_atom": {"50 K": 77, "100 K": 75, "200 K": 67, "298 K": 51, "600 K": -31, "1000 K": -194}, "vibrational_entropy_J_per_K_mol_atoms": {"50 K": 1.1, "100 K": 4.5, "200 K": 12.1, "298 K": 18.6, "600 K": 32.8, "1000 K": 44.7}, "isochoric_heat_capacity_J_per_K_mol_atoms": {"50 K": 2.6, "100 K": 7.6, "200 K": 14.4, "298 K": 17.9, "600 K": 22.4, "1000 K": 23.9}, "isochoric_specific_heat_at_298_K_J_per_g_K": 0.498, "mean_on_site_force_constant_N_per_m": {"Mo": 769, "O": 279}, "rms_displacement_along_one_axis_at_298_K_Å": {"Mo": 0.069, "O": 0.098}, "rms_displacement_along_one_axis_at_0_K_Å": {"Mo": 0.033, "O": 0.06}, "rms_displacement_by_axis_at_298_K_Å": {"Mo": {"a": 0.062, "b": 0.057, "c": 0.086}, "O": {"a": 0.093, "b": 0.095, "c": 0.104}}}, "measured": ["Measured on MoO3 (Pnma): Debye temperature 340 K (calorimetric, specific heat).", "Measured on MoO3 (Pnma): heat capacity 17.92 cal/(mol K) (298 K).", "Measured on MoO3 (orthorhombic, Pnma): heat capacity 75 J/(mol K), or 18.8 J/(K·mol of atoms) (298 K).", "Measured on MoO3 (orthorhombic, Pnma): heat capacity 75 J/(mol K) (298 K).", "Measured on MoO3 (Pnma): highest zone-centre phonon 1004 cm⁻¹ (298 K, b_u Mo-O1 stretch, infrared spectroscopy).", "Measured on MoO3 (orthorhombic alpha, Pnma): highest zone-centre phonon 996 cm⁻¹ (300 K, micro-Raman).", "Measured on MoO3 (Pnma): highest zone-centre phonon 996 cm⁻¹ (298 K, b_u Mo-O stretch, infrared).", "Measured on MoO3 (orthorhombic, Pnma): standard entropy 77.7 J/(mol K), or 19.4 J/(K·mol of atoms) (298 K).", "Measured on MoO3 (orthorhombic, Pnma): standard entropy 77.76 J/(mol K), or 19.44 J/(K·mol of atoms) (298.15 K, low-temperature calorimetry)."], "structure": {"cell": {"a": 3.906, "b": 3.677, "c": 7.076, "beta": 103.56}, "sites": [["Mo", "2e", 0.1672, 0.25, 0.2102], ["O", "2e", 0.2275, 0.25, 0.4517], ["O", "2e", 0.5961, 0.25, 0.1778], ["O", "2e", 0.9438, 0.25, 0.8674]], "relaxed_in": "r²SCAN+rVV10", "starting_structure": "a calculated one from the Materials Project"}, "ground_state": {"method": "r²SCAN+rVV10", "program": "dft", "energy_above_hull_meV_per_atom": 24, "magnetic_order": "none"}, "notes_on_the_results": {"notes": ["For the interpolation, each force constant, apart from the dipoles' part, which is summed by Ewald's method, is shared among its pair's periodic images, with weights that fall as the seventh power of their distance, and the shares are then adjusted to meet Born and Huang's conditions of rotational invariance and zero stress. That leaves the modes at the superlattice's own wavevectors as they were calculated.", "Calculated apart, the lowest mode is 47 cm⁻¹ at q = (1/6, 0, 1/6), where the interpolation gives 37.", "The zone's boundary is listed only where a wave doubles the cell. The softest mode there has 67% of its kinetic energy on Mo and 33% on O, and moves the atoms mostly along c.", "The displacements are rough, since they rest on long waves that slide layers, chains or molecules past one another.", "The dispersion's lines are in the reciprocal axes of the conventional cell, and run from Γ up to the wave that doubles the primitive cell. A point with * is interpolated, which is least sure for the lowest branches, and can make a real mode imaginary, or an imaginary one real. At ζ = 0 the longitudinal modes have their shift for that direction.", "The remaining notes are on the crystal's structure and ground state.", "The crystal lies 24 meV per atom above another structure of this formula, in space group P2_1/c."]}, "run_times": {"this_property": ["r²SCAN+rVV10 single point, 2 runs (8 atoms): 10 s (288 k-points) and 15 s (336 k-points) on 4 vCPUs (AMD EPYC).", "r²SCAN+rVV10 single point, 96 runs: from 7 s (8 atoms, 288 k-points) to 59 s (48 atoms, 56 k-points) on 16 vCPUs (AMD EPYC), summing to 28 min.", "r²SCAN DFPT permittivity and Born charges with their ground state (8 atoms, 90 k-points, further k-points of its own for the field's response): 7 s on 16 vCPUs (AMD EPYC).", "phonopy, phonon spectrum and thermal properties from given force constants (8 atoms): 2 s on 4 vCPUs (AMD EPYC).", "phonopy, phonon spectrum and thermal properties from given force constants (8 atoms): 20 s on 1 vCPU (Intel Xeon).", "phonopy, phonon density of states from given force constants (8 atoms): 8 s on 1 vCPU (Intel Xeon).", "phonopy, phonon dispersion from given force constants (8 atoms): 1 s on 1 vCPU (Intel Xeon).", "Together these used 7.5 vCPU-hours."]}}